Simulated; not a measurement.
{"formula": "YGeS3", "space_group": "P2_1/c", "property": "band gap", "method": {"name": "HSE06, without phonons or spin–orbit coupling, but for the values that name the coupling", "program": "dft", "known_error": "In our tests on 150 semiconductors to which it gave 1 to 4 eV, HSE06 missed the measured gap by 0.3 eV on average, and was up to about 1 eV too narrow in ionic ones."}, "notes": ["Coordinates of k are in the reciprocal axes of the conventional cell."], "structure": {"cell": {"a": 6.556, "b": 7.114, "c": 11.423, "beta": 123.08}, "sites": [["Y", "4e", 0.2056, 0.1228, 0.2579], ["Ge", "4e", 0.1508, 0.6104, 0.0683], ["S", "4e", 0.0752, 0.1682, 0.9188], ["S", "4e", 0.277, 0.6977, 0.9326], ["S", "4e", 0.4275, 0.03, 0.7632]], "relaxed_in": "r²SCAN", "starting_structure": "a calculated one from the Alexandria database"}, "values": {"band_gap_eV": 2.8, "gap_type": "indirect", "valence_top_at": "Γ", "conduction_bottom_at": "zone-boundary point k = (0.5, 0, 0)", "least_direct_gap_eV": 2.94, "least_direct_gap_at": "Γ", "band_gap_with_spin_orbit_eV": 2.8}, "ground_state": {"method": "r²SCAN", "program": "dft", "energy_above_hull_meV_per_atom": 65, "band_gap_eV": 2.22, "magnetic_order": "none"}, "notes_on_the_results": {"notes": ["Spin–orbit coupling doesn't change the gap in r²SCAN on this structure, and so is taken not to change HSE06's."]}, "run_times": {"this_property": ["HSE06 single point with band energies (20 atoms, 24 k-points, bands at 4 k-points): 31 s on 16 vCPUs (AMD EPYC).", "r²SCAN+SOC single point with band energies (20 atoms, 24 k-points, with a search for the band edges over many further k-points): 20 s on 16 vCPUs (AMD EPYC).", "Together these used 14 vCPU-minutes.", "Of these, the runs added for a study of the band edges with spin–orbit coupling (methods run: r²SCAN+SOC) used 5.3 vCPU-minutes.", "A calculation may also rest on runs that weren't added for it."]}}